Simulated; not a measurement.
{"material": "amorphous MgSiO₃ on monolayer MoS₂", "family": "amorphous insulators on monolayer channels", "design": {"channel": "MoS2", "host": "Si", "guest": "Mg", "share": 0.5, "nitrogen": 0}, "what": "one cell of amorphous MgSiO₃", "formula": "Mg24O72Si24", "method": "Quenched from the melt with the learned potential PET-MAD, which also gave the vibrations, and relaxed with its cell in r²SCAN (our DFT code). The gap with vibrations is from one snapshot, so its difference from the gap at rest is noisy. A gap is at Γ. It passes over one filled level for every 20 anions, and up to as many empty ones that are spread over fewer than ten atoms. The optical permittivity is from r²SCAN in VASP.", "check_against_measurements": {"summary": "This method failed its check, against 20 barriers for holes by photoemission on MoS₂ and WS₂ of one or more layers. A change of insulator was 1.31 eV off (root mean square), where 0.5 was allowed and predicting no change gives 1.28. The values were 1.0 eV off, and the worst, one each of TiO₂ and ZnO, 2.5 eV. Three changes of channel on silica were 0.95 eV off, against 0.57. Six conduction edges by internal photoemission were from 0.4 eV too low to 1.4 eV too high. These figures are from before hydrogen was tethered to the anions in the melt. The channel's gap, which the barrier for electrons subtracts, is unchecked, as are the density, the permittivity and the bonds.", "properties": {}}, "caveats": ["By our own rule, a cell is partly crystallised if its cations' strongest Bragg peak is over half a perfect crystal's. Glassy ones have 0.15 to 0.4 of it, and some lie between.", "The hybrid's gaps of these glasses can miss those of real films by about 2 eV either way. Silica's is 9.9 eV against a measured 8.9 (Afanas'ev and Stesmans, 2000)."], "quench_ps": 13.8, "partly_crystallised": false, "density_g_cm3": 2.545, "optical_permittivity_zz": 2.374, "gap_ev": {"r2scan": 4.681, "hse06": 5.79, "dielectric_dependent_pbe0": 8.255, "dielectric_dependent_pbe0_with_vibrations": 7.88}, "cations": {"Mg": {"anions_around": 4.667, "median_bond_angstrom": 2.028}, "Si": {"anions_around": 4.0, "median_bond_angstrom": 1.628}}, "largest_force_left_ev_angstrom": 0.029, "structure_from_learned_potential": {"lattice_angstrom": [[11.652, 0.0, 0.0], [0.0, 11.652, 0.0], [0.0, 0.0, 11.652]], "sites_fractional": [["O", 0.9485, 0.2694, 0.7585], ["O", 0.85, 0.4067, 0.1138], ["O", 0.3292, 0.9628, 0.2633], ["O", 0.8974, 0.8298, 0.867], ["O", 0.0093, 0.3372, 0.9592], ["O", 0.5514, 0.0217, 0.238], ["O", 0.1809, 0.1112, 0.0781], ["Si", 0.1172, 0.7046, 0.1352], ["Si", 0.5644, 0.129, 0.7926], ["O", 0.095, 0.9447, 0.8858], ["O", 0.7091, 0.6528, 0.2065], ["O", 0.7735, 0.0286, 0.2629], ["O", 0.63, 0.4496, 0.623], ["O", 0.5604, 0.2569, 0.5185], ["Mg", 0.639, 0.2298, 0.0269], ["O", 0.3199, 0.6414, 0.3233], ["Si", 0.2482, 0.0802, 0.4908], ["Mg", 0.3217, 0.0502, 0.7254], ["Si", 0.1485, 0.5596, 0.7575], ["Si", 0.9904, 0.3834, 0.8265], ["O", 0.2223, 0.1718, 0.391], ["Si", 0.4271, 0.484, 0.0988], ["Si", 0.426, 0.3195, 0.9092], ["Mg", 0.1983, 0.3198, 0.4696], ["Si", 0.9704, 0.9399, 0.8223], ["Si", 0.9961, 0.6829, 0.6003], ["Mg", 0.351, 0.7344, 0.6733], ["O", 0.3807, 0.5711, 0.9978], ["O", 0.3865, 0.093, 0.5182], ["Mg", 0.5718, 0.9162, 0.9776], ["Mg", 0.3755, 0.4676, 0.6536], ["Mg", 0.8245, 0.1783, 0.8238], ["O", 0.3134, 0.048, 0.8965], ["O", 0.8949, 0.504, 0.3102], ["Si", 0.0129, 0.9068, 0.2374], ["Si", 0.4291, 0.9929, 0.1719], ["Mg", 0.2563, 0.8901, 0.8828], ["O", 0.5991, 0.7388, 0.987], ["O", 0.7417, 0.8328, 0.4645], ["O", 0.5418, 0.6598, 0.3584], ["Si", 0.9115, 0.2739, 0.4749], ["O", 0.9839, 0.5705, 0.5195], ["Mg", 0.9156, 0.1204, 0.2498], ["O", 0.7813, 0.2913, 0.9482], ["O", 0.4309, 0.521, 0.4921], ["Mg", 0.208, 0.0863, 0.2469], ["O", 0.5281, 0.2182, 0.9005], ["O", 0.1057, 0.4276, 0.7597], ["O", 0.0545, 0.0297, 0.2866], ["Si", 0.4186, 0.6416, 0.4278], ["Mg", 0.5624, 0.4211, 0.4698], ["O", 0.6436, 0.5479, 0.8295], ["Mg", 0.1431, 0.9158, 0.6195], ["Mg", 0.2836, 0.8374, 0.3704], ["O", 0.8392, 0.3961, 0.5012], ["O", 0.567, 0.0003, 0.8334], ["O", 0.8677, 0.7402, 0.6138], ["O", 0.9281, 0.1819, 0.0948], ["Si", 0.669, 0.0829, 0.1915], ["O", 0.0628, 0.788, 0.5434], ["O", 0.1193, 0.8114, 0.2274], ["Mg", 0.0175, 0.1607, 0.6421], ["Si", 0.2456, 0.5269, 0.2791], ["O", 0.3437, 0.3129, 0.571], ["O", 0.6551, 0.6828, 0.6353], ["O", 0.2104, 0.9505, 0.4654], ["O", 0.3092, 0.2611, 0.9563], ["Mg", 0.7079, 0.2808, 0.607], ["Mg", 0.0371, 0.0629, 0.0131], ["O", 0.9988, 0.6764, 0.0719], ["O", 0.0415, 0.6495, 0.7293], ["O", 0.1757, 0.5895, 0.8921], ["O", 0.6784, 0.053, 0.0502], ["O", 0.4419, 0.9013, 0.0728], ["Si", 0.6053, 0.5646, 0.6963], ["O", 0.9659, 0.9402, 0.1107], ["O", 0.7938, 0.6215, 0.0105], ["Mg", 0.7761, 0.3554, 0.2632], ["O", 0.4107, 0.3988, 0.8035], ["Si", 0.8969, 0.3019, 0.0361], ["O", 0.6441, 0.4542, 0.3236], ["O", 0.2785, 0.8874, 0.7116], ["Si", 0.2984, 0.1307, 0.0069], ["O", 0.5296, 0.5522, 0.1574], ["O", 0.6735, 0.2235, 0.1911], ["O", 0.7491, 0.836, 0.1129], ["Si", 0.7473, 0.7184, 0.5409], ["O", 0.7687, 0.607, 0.4609], ["Si", 0.8767, 0.5203, 0.4434], ["O", 0.0427, 0.278, 0.5169], ["O", 0.1995, 0.4495, 0.3764], ["Mg", 0.9324, 0.6687, 0.9071], ["O", 0.3953, 0.1179, 0.1096], ["Si", 0.6089, 0.5764, 0.2693], ["O", 0.2213, 0.7393, 0.0463], ["O", 0.3288, 0.454, 0.1887], ["O", 0.6813, 0.1826, 0.7421], ["O", 0.1475, 0.5857, 0.1995], ["O", 0.901, 0.0465, 0.8911], ["O", 0.9849, 0.9746, 0.6845], ["O", 0.3783, 0.7525, 0.4986], ["Mg", 0.7614, 0.4775, 0.9203], ["Mg", 0.5068, 0.6435, 0.8837], ["Si", 0.7058, 0.7121, 0.0708], ["Mg", 0.8946, 0.5656, 0.1553], ["O", 0.8866, 0.2527, 0.3408], ["Mg", 0.8275, 0.9459, 0.0161], ["O", 0.4856, 0.3793, 0.027], ["O", 0.1855, 0.1016, 0.6186], ["Si", 0.2807, 0.6577, 0.9511], ["O", 0.9074, 0.4947, 0.8434], ["O", 0.4576, 0.1576, 0.7032], ["O", 0.9228, 0.8522, 0.3277], ["Si", 0.4397, 0.2129, 0.57], ["Mg", 0.7588, 0.8608, 0.2903], ["O", 0.8487, 0.1848, 0.5614], ["O", 0.2505, 0.5844, 0.6718], ["Mg", 0.9141, 0.8742, 0.4971], ["O", 0.4727, 0.6093, 0.7141], ["O", 0.3516, 0.7397, 0.8669]]}, "structure_after_r2scan": {"lattice_angstrom": [[12.093, 0.221, 0.053], [0.221, 11.454, 0.135], [0.053, 0.135, 11.357]], "sites_fractional": [["O", 0.9658, 0.2609, 0.765], ["O", 0.8383, 0.404, 0.1039], ["O", 0.3292, 0.9677, 0.2725], ["O", 0.9238, 0.8182, 0.8345], ["O", 0.0046, 0.3219, 0.9707], ["O", 0.5404, 0.0548, 0.2578], ["O", 0.1748, 0.1095, 0.0766], ["Si", 0.1207, 0.7037, 0.1252], ["Si", 0.5548, 0.1172, 0.797], ["O", 0.0865, 0.9655, 0.8747], ["O", 0.7062, 0.6644, 0.2015], ["O", 0.7621, 0.0324, 0.2595], ["O", 0.622, 0.4379, 0.6163], ["O", 0.5455, 0.2493, 0.5108], ["Mg", 0.6353, 0.2446, 0.0197], ["O", 0.3185, 0.6523, 0.3275], ["Si", 0.2485, 0.0791, 0.4901], ["Mg", 0.3251, 0.0371, 0.7277], ["Si", 0.1593, 0.5485, 0.759], ["Si", 0.0003, 0.3751, 0.8334], ["O", 0.216, 0.175, 0.3898], ["Si", 0.4365, 0.4798, 0.11], ["Si", 0.4191, 0.3143, 0.912], ["Mg", 0.1862, 0.3222, 0.4719], ["Si", 0.9661, 0.9454, 0.8141], ["Si", 0.0012, 0.6801, 0.5984], ["Mg", 0.3519, 0.7296, 0.6763], ["O", 0.3806, 0.5738, 0.0164], ["O", 0.3821, 0.0859, 0.5132], ["Mg", 0.5816, 0.9152, 0.9931], ["Mg", 0.3807, 0.4635, 0.6486], ["Mg", 0.8245, 0.1791, 0.7862], ["O", 0.3071, 0.0344, 0.9008], ["O", 0.9062, 0.5006, 0.2969], ["Si", 0.0093, 0.9052, 0.238], ["Si", 0.4337, 0.9997, 0.1889], ["Mg", 0.2359, 0.885, 0.8849], ["O", 0.6054, 0.736, 0.9799], ["O", 0.7461, 0.8477, 0.4779], ["O", 0.5362, 0.6645, 0.3477], ["Si", 0.9002, 0.2827, 0.4936], ["O", 0.9963, 0.5779, 0.5031], ["Mg", 0.9037, 0.1186, 0.2644], ["O", 0.7806, 0.2898, 0.9324], ["O", 0.432, 0.5181, 0.4848], ["Mg", 0.1987, 0.0822, 0.2492], ["O", 0.5193, 0.2114, 0.9021], ["O", 0.1165, 0.4161, 0.7721], ["O", 0.0478, 0.0301, 0.2856], ["Si", 0.4221, 0.6454, 0.4252], ["Mg", 0.5569, 0.4145, 0.458], ["O", 0.6447, 0.5367, 0.8271], ["Mg", 0.1402, 0.9151, 0.6203], ["Mg", 0.2877, 0.836, 0.3747], ["O", 0.8513, 0.4173, 0.5063], ["O", 0.5536, 0.9861, 0.8396], ["O", 0.8729, 0.7301, 0.618], ["O", 0.904, 0.1675, 0.0957], ["Si", 0.6553, 0.101, 0.2008], ["O", 0.0592, 0.7934, 0.5483], ["O", 0.1121, 0.8055, 0.2244], ["Mg", 0.0402, 0.1589, 0.6527], ["Si", 0.2563, 0.5323, 0.2849], ["O", 0.3364, 0.3095, 0.5699], ["O", 0.6668, 0.6678, 0.6262], ["O", 0.2072, 0.9508, 0.4652], ["O", 0.3039, 0.2566, 0.9503], ["Mg", 0.6768, 0.2698, 0.6101], ["Mg", 0.034, 0.0653, 0.011], ["O", 0.0093, 0.6664, 0.0641], ["O", 0.0509, 0.6348, 0.7261], ["O", 0.1915, 0.5807, 0.8935], ["O", 0.6617, 0.0709, 0.0572], ["O", 0.4741, 0.894, 0.1118], ["Si", 0.6071, 0.5565, 0.6906], ["O", 0.9626, 0.9376, 0.108], ["O", 0.8039, 0.629, 0.0038], ["Mg", 0.7753, 0.3605, 0.2642], ["O", 0.4099, 0.4026, 0.8064], ["Si", 0.8837, 0.2925, 0.0294], ["O", 0.6552, 0.4641, 0.3304], ["O", 0.269, 0.8791, 0.7135], ["Si", 0.2912, 0.1247, 0.0068], ["O", 0.5476, 0.5392, 0.1486], ["O", 0.669, 0.2422, 0.194], ["O", 0.7459, 0.8498, 0.0957], ["Si", 0.7583, 0.721, 0.5409], ["O", 0.7892, 0.6294, 0.4381], ["Si", 0.8902, 0.5315, 0.4312], ["O", 0.0317, 0.2689, 0.5179], ["O", 0.1971, 0.4607, 0.3824], ["Mg", 0.9419, 0.6644, 0.896], ["O", 0.3859, 0.1128, 0.1081], ["Si", 0.6133, 0.5827, 0.2633], ["O", 0.2136, 0.7523, 0.0273], ["O", 0.3548, 0.453, 0.2176], ["O", 0.668, 0.167, 0.746], ["O", 0.1767, 0.5851, 0.1805], ["O", 0.8846, 0.043, 0.883], ["O", 0.9816, 0.989, 0.6708], ["O", 0.3854, 0.7556, 0.5021], ["Mg", 0.7701, 0.4814, 0.9164], ["Mg", 0.5119, 0.6443, 0.8822], ["Si", 0.7126, 0.7203, 0.0612], ["Mg", 0.903, 0.5581, 0.1384], ["O", 0.8671, 0.2483, 0.3604], ["Mg", 0.8176, 0.9938, 0.044], ["O", 0.477, 0.3684, 0.0329], ["O", 0.1941, 0.1019, 0.6236], ["Si", 0.2867, 0.6551, 0.9507], ["O", 0.9174, 0.4896, 0.8455], ["O", 0.4525, 0.148, 0.7023], ["O", 0.9201, 0.8588, 0.3334], ["Si", 0.4303, 0.206, 0.5662], ["Mg", 0.7611, 0.8609, 0.2959], ["O", 0.8301, 0.2089, 0.5912], ["O", 0.256, 0.5768, 0.6693], ["Mg", 0.9133, 0.8862, 0.5133], ["O", 0.4805, 0.6087, 0.7069], ["O", 0.359, 0.7329, 0.8642]]}, "run_times": ["r²SCAN and HSE06 on the channel in our DFT code, 2 runs (3 to 12 atoms): 8 to 30 s each on 16 vCPUs (AMD EPYC, Intel Xeon).", "melt, quench and vibrations of the glass with PET-MAD, 6 runs (120 atoms): 3,242 to 4,259 s each on 4 vCPUs (AMD EPYC).", "r²SCAN relaxation of the glass in our DFT code, 6 runs (120 atoms): 161 to 710 s each on 16 vCPUs (Intel Xeon).", "levels of the glass in our DFT code, once with HSE06 and twice with dielectric-dependent PBE0, 6 runs (120 atoms): 285 to 844 s each on 16 vCPUs (AMD EPYC, Intel Xeon).", "melt and quench of the film with PET-MAD, 16 runs (147 atoms): 1,619 to 2,814 s each on 4 vCPUs (AMD EPYC).", "relaxation of the sheet on the film with PET-MAD and D3, 16 runs (183 atoms): 581 to 711 s each on 4 vCPUs (AMD EPYC).", "r²SCAN+rVV10 relaxation of the stack in our DFT code, 16 runs (183 atoms): 52 to 337 s each on 16 vCPUs (AMD EPYC, Intel Xeon)."]}